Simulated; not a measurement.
{"step": "AlH2(EtCp)* → AlH(EtCp)* + H*", "abbreviations": {"EtCp": "ethylcyclopentadienyl, C7H9"}, "face": "NiAl(110)", "about": "Part of a network of reactions for the thermal atomic layer deposition of NiAl on itself. The slab was cut from the crystal at rev-vdW-DF2's lattice (a = 2.881 Å), and is 6.2 Å thick, with its lowest 50% of atoms held and Al and Ni outermost. In rev-vdW-DF2 it had the lowest surface energy of 8 endings of 5 low-index faces that aren't polar, each in its smallest cell, at chemical potentials midway between those of the film's equilibria with its two neighbouring solids. In rev-vdW-DF2's tests of this slab with Cl, CO and an adatom, a finer k-mesh than the energies' moved an energy of adsorption by up to 0.02 eV (1.2%), a wider cell (where the site was the same) by 0.01 eV (1.1%), and more held layers by 0.04 eV (2.9%), where the percentages are of those energies' mean size.", "method": "Plane-wave PAW DFT in our DFT code. rev-vdW-DF2 made the structures and vibrations, from starts that learned potentials proposed, and r²SCAN+rVV10, optB88-vdW and RPBE are single points on those structures. optB88-vdW is close kin to rev-vdW-DF2, so their agreement shows little, and RPBE has no dispersion, so it binds large fragments too weakly. A star marks what is adsorbed. Each fragment is alone in its cell on a clean face, where a film that grows is crowded and rough. Energies are electronic, with no zero-point energy unless they say so. The slab is Al32Ni32, with its lowest 32 atoms held, in a cell of 0.94 nm² by 25 Å, with a dipole correction. Its k-mesh is 2×2 shifted for structures and 3×3 for energies, which are extrapolated from a Gaussian smearing of 0.2 eV. Each energy had a search for lower electronic states. rev-vdW-DF2's also tested for a magnet, and the other methods have spin only where it found one. Wavenumbers are with the slab held still, so by the reduced mass the stretch of a bond to one of its atoms is too low, by up to about half where that atom is much the lighter. Reactants and products are each at their lowest found, and apart, from runs that aren't among those timed here. Free molecules and solids were relaxed in rev-vdW-DF2 too, in cells and meshes of their own, and each method has one cutoff for them and the slab. Atoms count as bonded within 1.22 times the sum of their covalent radii plus 0.1 Å, and hollows of different stacking aren't told apart.", "search": "The learned potential PET-MAD began 18 scans and 40 guesses with the bonds half made, and refined the lowest, which it also tried at 24 other places. Another learned potential climbed from 32 copies of the lowest tops. DFT tried 4 of the lowest paths, and a lower one may exist. Moves between sites and conformers are taken to be faster than the step. One calculator jumped between all these structures, which is the likely cause of any warning on its trajectory's energy.", "known_errors": ["Against 15 barriers of small molecules on Ru, Rh, Ir and NiAl, derived from measurements (three are those of functionals that match molecular beams, one of them RPBE), the mean absolute error was 0.41 eV (46% of the mean size) in rev-vdW-DF2, 0.50 (55%) in r²SCAN+rVV10, 0.35 (39%) in optB88-vdW and 0.16 (18%) in RPBE. On average rev-vdW-DF2 put the 7 from the gas 0.56 eV (77%) too low, the 5 splittings on the surface 0.29 eV (31%) too low and the 3 recombinations 0.28 eV (22%) too high. In rev-vdW-DF2, 29 differences between them of over 0.2 eV (0.87 on average) were 58% off, and 86% had the right sign. So rev-vdW-DF2 missed our pass mark (0.2 eV and 25%, with differences under 50% off and 85% right in sign). RPBE met it. Trends between faces are barely tested. No measured case had a halogen, a precursor or a large ligand, or was on Mo or a silicide.", "In all 26 whole reactions that were checked against tabulated enthalpies (of metal halides, carbonyls and RuO₄), all four methods put the way from the gaseous precursor to the film too far uphill, by a mean 1.6 to 1.9 eV a molecule (47% to 57% of the mean size). Their spread doesn't show this error, and how it's shared among the steps is unknown.", "A random 162 steps were searched again on PET-MAD alone, about three times as hard and from another seed. In rev-vdW-DF2 its top was over 0.1 eV lower (about 14% of a typical barrier) in 24, and that much higher in 11. Only 10 of the lower ones were converged saddles that lead to the products, and those were at most 0.5 eV lower.", "As a test of the program alone, VASP made r²SCAN+rVV10 single points on the same structures for 1099 steps of smaller fragments without spin. Its barriers differed from our DFT code's by a mean 0.004 eV (0.6% of their mean size), and by at most 0.03."], "outcome": "On the lowest proposed path DFT found no saddle, and its start relaxed straight to the products. The top is no stationary point: DFT relaxed it with its reacting coordinates held where PET-MAD's path was highest, and with springs on any other bond within the adsorbate that was about to part.", "top_above_the_reactants_eV": {"r²SCAN+rVV10": 0.09, "optB88-vdW": 0.05, "RPBE": 0.11}, "top_above_the_free_molecule_eV": {"r²SCAN+rVV10": -2.65, "optB88-vdW": -2.12, "RPBE": -1.13, "signs": "agree"}, "reaction_energy_eV": {"rev-vdW-DF2": -0.13, "r²SCAN+rVV10": -0.13, "optB88-vdW": -0.13, "RPBE": -0.04, "range": "0.09 eV, 84% of their mean size (0.00 eV without RPBE)", "signs": "agree"}, "rates": {"about": "By transition-state theory, at kT/h over the highest in free energy of the top and the two sides, with no tunnelling, diffusion or count of equivalent paths. Where two fragments meet, a constant is per site, and is to be multiplied by both coverages. The adsorbate's atoms vibrate harmonically on a rigid slab, with imaginary modes and those under 50 cm⁻¹ raised to that, which understates the entropy of what is loosely bound.", "°C": [200, 300, 400], "forward": {"rev-vdW-DF2_zero_point_change_to_the_top_eV": 0.02, "rev-vdW-DF2_prefactor_over_the_top_at_300_°C_per_s": "5.2e+11", "log10_rate_constant_per_s": {"rev-vdW-DF2": [10.8, 11.0, 11.1], "r²SCAN+rVV10": [10.6, 10.8, 10.9], "optB88-vdW": [11.0, 11.1, 11.2], "RPBE": [10.4, 10.6, 10.7], "range": [0.6, 0.5, 0.5], "range_without_RPBE": [0.4, 0.3, 0.3]}}, "backward": {"rev-vdW-DF2_zero_point_change_to_the_top_eV": 0.01, "rev-vdW-DF2_prefactor_over_the_top_at_300_°C_per_s": "1.8e+12", "log10_rate_constant_per_s": {"rev-vdW-DF2": [10.1, 10.5, 10.8], "r²SCAN+rVV10": [9.9, 10.3, 10.6], "optB88-vdW": [10.2, 10.6, 10.9], "RPBE": [10.6, 10.9, 11.1], "range": [0.7, 0.6, 0.5], "range_without_RPBE": [0.3, 0.3, 0.3]}}, "from_the_gas": {"about": "Of an ideal gas that is trapped at every collision, and then either leaves or takes this step, on 15 sites a nm².", "collisions_per_site_and_s_at_10_Pa": [7300.0, 6600.0, 6100.0], "log10_chance_per_collision": {"rev-vdW-DF2": [0.0, 0.0, 0.0], "r²SCAN+rVV10": [0.0, 0.0, 0.0], "optB88-vdW": [0.0, 0.0, 0.0], "RPBE": [0.0, 0.0, 0.0], "range": [0.0, 0.0, 0.0], "range_without_RPBE": [0.0, 0.0, 0.0]}}}, "in_rev-vdW-DF2": {"apart": {"AlH2(EtCp)*": "Al to 2 Al and 2 Ni; H to 1 Ni (×2)", "AlH(EtCp)*": "Al to 2 Al and 2 Ni; H to 1 Al", "H*": "H to 1 Al and 2 Ni"}, "along_the_path": {"top": {"eV_against_the_top_on_the_structures_mesh": 0.0, "parting_Al1–H18_Å": 2.21, "bonded": "Al to 2 Al and 2 Ni; H to 1 Ni; H to 1 Al"}, "after": {"eV_against_the_top_on_the_structures_mesh": 0.0, "parting_Al1–H18_Å": 2.24, "bonded": "Al to 2 Al and 2 Ni; H to 1 Ni; H to 1 Al"}}, "at_the_top": {"bonds_to_the_slab_Å": {"Al1–Ni(s)": [2.45, 2.46], "Al1–Al(s)": [2.7, 2.97], "H18–Ni(s)": [1.55], "H19–Al(s)": [1.71]}, "own_bonds_Å": {"C2–C6": 1.53, "Al1–C9": 2.24, "C6–C9": 1.5, "Al1–C10": 2.21, "C9–C10": 1.43, "Al1–C12": 2.32, "C10–C12": 1.43, "Al1–C14": 2.36, "C12–C14": 1.41, "Al1–C16": 2.28, "C9–C16": 1.43, "C14–C16": 1.43, "Al1–H19": 1.82}, "bader_charge_e": -0.11, "bader_charges_e": {"Al1": 1.9, "C2": 0.03, "C6": 0.07, "C9": -0.2, "C10": -0.27, "C12": -0.19, "C14": -0.18, "C16": -0.24}, "work_function_eV": {"clean": 4.89, "with_it": 4.05}, "d_band_centre_of_the_bonded_atoms_when_clean_eV": -1.53, "largest_move_of_a_slab_atom_Å": 0.13, "wavenumbers_cm-1": "32 43 50 74 109 114 144 198 215 227 232 302 336 405 439 454 590 595 611 625 761 776 792 834 843 880 907 974 1013 1017 1034 1046 1061 1068 1190 1218 1251 1299 1341 1362 1378 1391 1421 1438 1443 1449 1468 1615 2914 2936 2944 2998 3010 3118 3124 3136 3143", "structure_Å": "Al1 0.00 0.00 1.87; C2 1.01 -3.04 4.04; H3 0.94 -3.15 2.95; H4 0.06 -3.39 4.48; H5 1.81 -3.70 4.40; C6 1.30 -1.59 4.43; H7 1.41 -1.52 5.53; H8 2.28 -1.28 4.01; C9 0.26 -0.60 4.01; C10 0.45 0.82 3.88; H11 1.39 1.34 4.04; C12 -0.80 1.41 3.52; H13 -0.97 2.47 3.32; C14 -1.76 0.38 3.40; H15 -2.79 0.50 3.08; C16 -1.11 -0.86 3.67; H17 -1.57 -1.84 3.61; H18 1.54 1.42 1.19; H19 1.53 -0.99 1.74; Al(s) 1.62 -1.14 0.04; Al(s) -1.86 1.34 -0.03; Ni(s) -0.97 -0.98 -0.16; Ni(s) 0.67 1.35 -0.08"}}, "notes": ["No barrier was sought between the gas and its adsorbed state."], "run_times": ["a search for a fragment's poses with the learned potential PET-MAD (83 atoms): 302 s on 16 vCPUs (AMD EPYC).", "a search for a step's saddles with the learned potential PET-MAD (83 atoms): 956 s on 16 vCPUs (AMD EPYC).", "rev-vdW-DF2 search for a saddle and its ends in our DFT code, with the learned potential PET-MAD choosing the steps, 2 runs (83 atoms): 394 to 818 s each on 16 vCPUs (AMD EPYC).", "rev-vdW-DF2 relaxation of a slab in our DFT code (64 atoms): 23 s on 16 vCPUs (AMD EPYC).", "rev-vdW-DF2 single point on a slab in our DFT code, with a search for lower electronic states, 3 runs (64 to 83 atoms): 12 to 280 s each on 16 vCPUs (AMD EPYC).", "r²SCAN+rVV10 single point on a slab in our DFT code, with a search for lower electronic states, 2 runs (64 to 83 atoms): 68 to 153 s each on 16 vCPUs (AMD EPYC).", "optB88-vdW single point on a slab in our DFT code, with a search for lower electronic states, 2 runs (64 to 83 atoms): 25 to 62 s each on 16 vCPUs (AMD EPYC).", "RPBE single point on a slab in our DFT code, with a search for lower electronic states, 2 runs (64 to 83 atoms): 17 to 63 s each on 16 vCPUs (AMD EPYC, Intel Xeon).", "searches for saddles and their ends with a learned potential, and not DFT (83 atoms): 30 s on one shared H100.", "rev-vdW-DF2 force constants of an adsorbate by finite differences in our DFT code, 4 runs (83 atoms): 310 to 406 s each on 16 vCPUs (AMD EPYC)."]}